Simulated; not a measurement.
{"formula": "Ba4TiSb4", "space_group": "P4_2/nmc", "property": "effective masses", "method": {"name": "r²SCAN+rVV10 without spin–orbit coupling or phonons, as the bare bands' conductivity masses, averaged over each edge's carriers at 300 K", "program": "The DFT code and BoltzTraP2 26.3.1", "known_error": "In our tests against HSE06 with spin–orbit coupling, r²SCAN's mean masses were 8% off for the electrons of 12 semiconductors and 13% off for the holes of nine, which were mostly too light."}, "notes": ["A carrier's mass is the harmonic mean over directions.", "The distance to the next band is the least at one k-point, among the states within 0.1 eV of the edge.", "Spin–orbit coupling on its heavy atoms can change the masses markedly.", "Spin–orbit coupling splits a degenerate valence top, and can make the holes' density-of-states mass lighter.", "Coordinates of k are in the reciprocal axes of the conventional cell.", "The remaining notes are on the crystal's structure and ground state.", "Without spin–orbit coupling, a narrow gap in r²SCAN+rVV10 of a compound of Sb, Te, Hg or Tl can be too wide as well as too narrow.", "With spin–orbit coupling a gap in r²SCAN+rVV10 is usually too narrow, so it needn't be nearer the real one than the gap without."], "values": {"electron_mass_mₑ": 1.0, "electron_masses_by_direction_mₑ": {"in the ab plane": 0.97, "along c": 1.1}, "electron_density_of_states_mass_mₑ": 1.3, "effective_density_of_conduction_states_at_300_K_per_cm3": 3.6e+19, "conduction_bottom_at": "near k = (0, 0, 0.12)", "distance_to_the_next_conduction_band_eV": 0.1, "hole_mass_mₑ": 0.8, "hole_masses_by_direction_mₑ": {"in the ab plane": 0.72, "along c": 1.0}, "hole_density_of_states_mass_mₑ": 1.2, "effective_density_of_valence_states_at_300_K_per_cm3": 3.4e+19, "valence_top_at": "Γ", "distance_to_the_next_valence_band_eV": 0.0}, "structure": {"origin_choice": 2, "cell": {"a": 9.975, "c": 7.267}, "sites": [["Ba", "8g", 0.25, 0.0228, 0.5653], ["Ti", "2a", 0.75, 0.25, 0.75], ["Sb", "8g", 0.25, 0.5249, 0.0484]], "relaxed_in": "r²SCAN+rVV10", "starting_structure": "a calculated one from the Alexandria database"}, "ground_state": {"method": "r²SCAN+rVV10", "program": "dft", "energy_above_hull_meV_per_atom": 17, "magnetic_order": "none"}, "notes_on_the_results": {"notes": ["Two bands meet at the valence top, to within 5 meV.", "The remaining notes are on the crystal's structure and ground state.", "Another structure of this formula, one built by analogy with a form of Ba₄TiAs₄, in space group P-43n, lies 17 meV per atom below the crystal."]}, "run_times": {"this_property": ["r²SCAN+rVV10 single point with band energies, 6 runs (18 atoms, 54 k-points): from 13 s (bands at 15 k-points) to 87 s (bands at 320 k-points) on 16 vCPUs (AMD EPYC), summing to 4.5 min.", "r²SCAN+rVV10 single point with band energies (18 atoms, 54 k-points, bands at 1 k-point): 27 s on 4 vCPUs (AMD EPYC).", "BoltzTraP2, band interpolation and Boltzmann transport (18 atoms, 11 bands, 320 irreducible k-points): 5 s on 4 vCPUs (AMD EPYC).", "Together these used 75 vCPU-minutes."]}}